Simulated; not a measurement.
{"formula": "La4AgIn", "space_group": "P4/mmm", "property": "orbital make-up of the electronic states", "method": {"name": "r²SCAN, with Löwdin's projections of the states", "program": "our DFT code", "known_error": "In our tests on 61 crystals, our DFT code and VASP agreed within 0.05 eV on a centre and 1 point on a share nine times in ten, but another choice of orbitals often changes a share by 10 to 60% of itself, and typically moves a centre by 0.1 eV, or by 0.3 for an early metal's d and 0.7 for a metal's p."}, "notes": ["Our DFT code projects the states on free atoms' orbitals, made orthogonal by Löwdin's method, and our own script averages over energy, so counts and shares are approximate.", "A shell's centre is the mean energy of the middle 80% of its filled states, over all its element's atoms, and its marks are the means around their 10% and 90% points. Its count includes its share of the bonds, so a formally empty shell has one too.", "Energies are from the Fermi level, and states are counted down to −12 eV, or −17 for La 5d, In 5s and In 5p. A shell may have gaps between its marks, so its centre is a mean and needn't be a level. Weight in a distant band can pull a mark far out, and the centre too.", "Densities of states are of both spins, and are converged to about 5%, except beside narrow peaks and in dips. Those at the Fermi level are averaged over about 0.1 eV, so beside a steep edge they take in its tail.", "The rest of the states lies in shells that aren't named, such as most elements' outer s, or in no orbital, as between the atoms. Most metals' empty p shells aren't projected on, so their neighbours' counts and shares take in part of that weight.", "The d shell of La is wide enough to take in part of the neighbours' states, so its weight in the filled states and at the Fermi level can be too high.", "The f shell of La is empty in the free atom, so its count is mixed in from other states, and its weight in the filled states and at the Fermi level depends much on the projection.", "These states are calculated without spin–orbit coupling, which would split In 5p.", "The remaining notes are on the crystal's structure and ground state.", "r²SCAN can give a metal moments that are too large, or that the real one lacks, and can choose the wrong order."], "caution": "The crystal's structure or ground state is in some doubt; see the notes after the results.", "values": {"filled_shells": {"La 5d": {"electrons_per_atom": 2.2, "centre_eV": -1.15, "lower_mark_eV": -3.7, "upper_mark_eV": -0.2}, "La 4f": {"electrons_per_atom": 0.1, "centre_eV": -0.79, "lower_mark_eV": -3.3, "upper_mark_eV": -0.1}, "Ag 4d": {"electrons_per_atom": 9.7, "centre_eV": -4.92, "lower_mark_eV": -5.1, "upper_mark_eV": -4.7}, "In 5s": {"electrons_per_atom": 1.2, "centre_eV": -5.34, "lower_mark_eV": -6.1, "upper_mark_eV": -3.7}, "In 5p": {"electrons_per_atom": 1.9, "centre_eV": -1.43, "lower_mark_eV": -3.0, "upper_mark_eV": -0.3}}, "states_at_the_fermi_level_per_eV_per_atom": 0.78, "mean_states_per_eV_per_atom_in_ranges_from_the_fermi_level": {"−1.5 to 0 eV": 1.0, "−0.3 to 0 eV": 1.08, "0 to 0.3 eV": 0.62, "0 to 1.5 eV": 1.37}, "shares_at_the_fermi_level_percent": {"La 5d": 66, "In 5p": 8, "La 4f": 8, "Ag 4d": 1, "the rest": 16}, "states_at_the_fermi_level_per_eV_per_atom_of_its_element": {"La 5d": 0.77, "La 4f": 0.089, "Ag 4d": 0.063, "In 5s": 0.023, "In 5p": 0.4}}, "structure": {"cell": {"a": 3.918, "c": 12.801}, "sites": [["La", "2g", 0, 0, 0.3472], ["La", "2h", 0.5, 0.5, 0.1428], ["Ag", "1a", 0, 0, 0], ["In", "1d", 0.5, 0.5, 0.5]], "relaxed_in": "r²SCAN", "starting_structure": "a calculated one from the Alexandria database"}, "ground_state": {"method": "r²SCAN", "program": "our DFT code", "energy_above_hull_meV_per_atom": 49, "magnetic_order": "antiferromagnetic", "kind_of_order_is_decided_in_this_method": false}, "notes_on_the_results": {"notes": ["Within 1.5 eV of the Fermi level the density of states, per eV and atom and averaged over about 0.1 eV, is highest (2.70) at the upper end of that range. Within 1.5 eV of the Fermi level it is lowest (0.58) at +0.25 eV.", "The remaining notes are on the crystal's structure and ground state.", "The magnetic order is undecided, since the lowest states are too close to rank with confidence."]}, "run_times": {"this_property": ["Our DFT code, r²SCAN single point with density of states (12 atoms, 243 k-points, 867-point k-mesh for the density of states, spin-polarised): 51 s on 16 vCPUs (Intel Xeon)."]}}